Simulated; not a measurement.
{"formula": "Y6P2Te3Se", "space_group": "C2/m", "property": "plasma frequency and Fermi velocity", "method": {"name": "r²SCAN+rVV10", "program": "The DFT code and BoltzTraP2 26.3.1", "known_error": "In our tests on 28 metals, its plasma frequencies missed the measured ones by 13% in the median and were mostly too high, most of all in the magnets Fe and FeSn, at 1.7 and 2.6 times the measured."}, "notes": ["BoltzTraP2 interpolated the bands from 4521 irreducible k-points. The sums over the Fermi surface are at 300 K, without spin–orbit coupling. The plasma frequency is Drude's, unscreened. All electrons are taken to have one mean free path λ, which isn't calculated. Correlations that make electrons heavier are left out."], "values": {"plasma_frequency_eV": 2.73, "rms_fermi_velocity_1e5_m_per_s": 4.82, "resistivity_times_mean_free_path_1e-16_ohm_m2": 33.8, "lowest_plasma_frequency_eV": 1.97, "highest_plasma_frequency_eV": 3.35, "resistivity_times_mean_free_path_along_best_axis_1e-16_ohm_m2": 23.7, "resistivity_times_mean_free_path_along_worst_axis_1e-16_ohm_m2": 58.6}, "structure": {"cell": {"a": 18.402, "b": 4.127, "c": 8.48, "beta": 105.18}, "sites": [["Y", "4i", 0.1654, 0, 0.6156], ["Y", "4i", 0.1766, 0, 0.0614], ["Y", "4i", 0.4863, 0, 0.258], ["P", "4i", 0.3325, 0, 0.1658], ["Te", "2a", 0, 0, 0], ["Te", "4i", 0.3373, 0, 0.666], ["Se", "2c", 0, 0, 0.5]], "relaxed_in": "r²SCAN+rVV10", "starting_structure": "a calculated one from the Alexandria database"}, "ground_state": {"method": "r²SCAN+rVV10", "program": "dft", "energy_above_hull_meV_per_atom": 8, "magnetic_order": "none"}, "notes_on_the_results": {"notes": ["The plasma frequency is 3.35 eV along b, 2.68 at 19° from the normal to the ab plane and 1.97 at 19° from a, with a root mean square of 2.73. On their own k-mesh, these sums have 0.32 states per eV and atom at the Fermi level.", "The resistivity times λ is 23.7 × 10⁻¹⁶ Ω m² along b, 33.7 at 21° from the normal to the ab plane and 58.6 along [10−1], with a harmonic mean of 33.8."]}, "run_times": {"this_property": ["r²SCAN+rVV10 single point with band energies, 11 runs (12 atoms, 160 k-points): from 11 s (bands at 85 k-points) to 67 s (bands at 1,507 k-points) on 16 vCPUs (AMD EPYC), summing to 6.6 min.", "BoltzTraP2, band interpolation and Boltzmann transport, 4 runs (12 atoms, 5 bands): from 4 s (85 irreducible k-points) to 14 s (1,453 irreducible k-points) on 4 vCPUs (AMD EPYC), summing to 26 s.", "BoltzTraP2, band interpolation and Boltzmann transport (12 atoms, 5 bands, 4,521 irreducible k-points): 88 s on 32 vCPUs (AMD EPYC).", "Together these used 2.6 vCPU-hours."]}}